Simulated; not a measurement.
{"series": "Wet etching of Sc(OH)F(H₂O)–OSc(OH)₂(H₂O), with 3 further water molecules", "what_changes": "the etchant", "about": "These values are gathered from the members' own records, and the series may have further members that aren't given here. A pair of members is compared in the methods that have both. The methods disagree on it if two put it in opposite orders, each by more than any stated margin, and it's otherwise too close to tell if one is within that margin. Signs are counted likewise. A percentage is null where the mean size is within the margin. Agreement between methods doesn't show that they're right.", "quantities": [{"quantity": "the free-energy barrier at 25 °C, in kJ/mol, as the largest rise from the separate reactants, their complex or an intermediate", "methods_and_checks": ["Each cluster is a free molecule, whose name gives the bond that breaks after a dash, or as atoms 1 and 2 of its SMILES, and one step's rate isn't a film's etch rate. The functionals' values are def2-TZVPD single points by PySCF 2.15.1, in SMD water unless another continuum is named, on B3LYP-D4's structures, which a learned potential proposed, and with B3LYP-D4's vibrations. Any CCSD(T) is Psi4 1.11's DLPNO, with MP2's correction to the basis limit and ωB97M-V's solvation. The separate reactants are the cluster alone, and the etchant with its waters, each at 1 mol/L but for water, which is pure. Every method's barrier is along the path whose top is the lowest found by ωB97M-V, though it may start from a minimum beside that path, and every method's highest free energy is on that same path, which needn't be the lowest by the other methods. These calculations missed their check against measurements. ωB97M-V's barriers are 13 kJ/mol (17%) off on average for molecules in water, and order 49 of 53 clearly different pairs rightly, but its differences are about as far off as the measured ones are large. Against films' etch rates it's 27 kJ/mol (30%) off for Si, Ge and their compounds, and 44 (54%) too low for metals' oxides. It orders only 24 of 35 clear pairs of films rightly, and wrongly makes nitride faster than silica in dilute HF, and Ge slower than Si in H₂O₂.", "A metal starts with at most four neighbours here, fewer than it has in many solids, and so may react far more easily than its film. Its levels include its uptake of water, which is taken to be fast, so they aren't like for like with a nonmetal's. It can take up only the case's own few waters, which it shares with any second metal, so it may still have too few.", {"for": ["OH⁻", "H₃O⁺ (hydrolysis)"], "about": "Water's own path also runs in such a bath, so a barrier above water's doesn't mean that this etchant slows the step."}, {"for": ["HF with H₃O⁺", "HCl"], "about": "The etchant's parts start together, and the cost of bringing them together from a dilute bath is left out."}], "members": [{"member": "water", "note": "Hydrolysis. The cluster's form has OH(Sc) and OH(Sc)(Sc) in place of the named form's O(Sc)(Sc) and OH₂(Sc), since none was found that is clearly lower by ωB97M-V.", "ωB97M-V": 43.8, "PBE0-D3(BJ)": 32.8, "r²SCAN-D4": 33.9, "LC-ωPBE-D3(BJ)": 38.8, "ωB97M-V in C-PCM": 41.6}, {"member": "OH⁻", "note": "Hydrolysis. The cluster's form has OH(Sc) and OH(Sc)(Sc) in place of the named form's O(Sc)(Sc) and OH₂(Sc), since none was found that is clearly lower by ωB97M-V.", "ωB97M-V": 33.5, "PBE0-D3(BJ)": 35.1, "r²SCAN-D4": 32.2, "LC-ωPBE-D3(BJ)": 33.2, "ωB97M-V in C-PCM": 33.9}, {"member": "H₃O⁺ (hydrolysis)", "note": "Hydrolysis. The cluster's form has OH(Sc) and OH(Sc)(Sc) in place of the named form's O(Sc)(Sc) and OH₂(Sc), since none was found that is clearly lower by ωB97M-V.", "ωB97M-V": 47.7, "PBE0-D3(BJ)": 38.5, "r²SCAN-D4": 40.1, "LC-ωPBE-D3(BJ)": 43.2, "ωB97M-V in C-PCM": 47.3}, {"member": "HF", "note": "Binding first. The cluster's form has OH(Sc) and OH(Sc)(Sc) in place of the named form's O(Sc)(Sc) and OH₂(Sc), since none was found that is clearly lower by ωB97M-V.", "ωB97M-V": 50.4, "PBE0-D3(BJ)": 39.8, "r²SCAN-D4": 41.5, "LC-ωPBE-D3(BJ)": 45.4, "ωB97M-V in C-PCM": 53.4}, {"member": "F⁻", "note": "Binding first. The cluster's form has OH(Sc) and OH(Sc)(Sc) in place of the named form's O(Sc)(Sc) and OH₂(Sc), since none was found that is clearly lower by ωB97M-V.", "ωB97M-V": 41.4, "PBE0-D3(BJ)": 42.7, "ωB97M-V in C-PCM": 44.9}, {"member": "HF₂⁻", "note": "Binding first. The cluster's form has OH(Sc) and OH(Sc)(Sc) in place of the named form's O(Sc)(Sc) and OH₂(Sc), since none was found that is clearly lower by ωB97M-V.", "ωB97M-V": 52.8, "PBE0-D3(BJ)": 45.3, "LC-ωPBE-D3(BJ)": 49.7, "ωB97M-V in C-PCM": 61.9}, {"member": "HF with H₃O⁺", "note": "Binding first. Its zero leaves out the coming together of HF and H₃O⁺ from a dilute bath, whose free energy is +21 kJ/mol by ωB97M-V at 1 mol/L, from three waters round each. The cluster's form has OH(Sc) and OH(Sc)(Sc) in place of the named form's O(Sc)(Sc) and OH₂(Sc), since none was found that is clearly lower by ωB97M-V. Its record lists a doubt.", "ωB97M-V": 43.9, "PBE0-D3(BJ)": 45.2, "r²SCAN-D4": 40.5, "LC-ωPBE-D3(BJ)": 44.0, "ωB97M-V in C-PCM": 38.3}, {"member": "H₃PO₄", "note": "Binding first. The cluster's form has OH(Sc) and OH(Sc)(Sc) in place of the named form's O(Sc)(Sc) and OH₂(Sc), since none was found that is clearly lower by ωB97M-V.", "ωB97M-V": 51.0, "r²SCAN-D4": 44.3, "LC-ωPBE-D3(BJ)": 50.1, "ωB97M-V in C-PCM": 62.5}, {"member": "HCl", "note": "Binding first. Its zero leaves out the coming together of Cl⁻ and H₃O⁺ from a dilute bath, whose free energy is +22 kJ/mol by ωB97M-V at 1 mol/L, from three waters round each. The cluster's form has OH(Sc) and OH(Sc)(Sc) in place of the named form's O(Sc)(Sc) and OH₂(Sc), since none was found that is clearly lower by ωB97M-V.", "ωB97M-V": 56.0, "PBE0-D3(BJ)": 45.3, "r²SCAN-D4": 46.8, "LC-ωPBE-D3(BJ)": 50.9, "ωB97M-V in C-PCM": 58.1}, {"member": "H₂O₂, keeping its O–O bond", "note": "Binding first. The cluster's form has OH(Sc) and OH(Sc)(Sc) in place of the named form's O(Sc)(Sc) and OH₂(Sc), since none was found that is clearly lower by ωB97M-V. Its record lists a doubt.", "ωB97M-V": 46.4, "PBE0-D3(BJ)": 36.2, "r²SCAN-D4": 39.4, "LC-ωPBE-D3(BJ)": 41.9, "ωB97M-V in C-PCM": 46.5}]}, {"quantity": "the path's highest free energy above the separate reactants at 25 °C, in kJ/mol", "methods_and_checks": ["Each cluster is a free molecule, whose name gives the bond that breaks after a dash, or as atoms 1 and 2 of its SMILES, and one step's rate isn't a film's etch rate. The functionals' values are def2-TZVPD single points by PySCF 2.15.1, in SMD water unless another continuum is named, on B3LYP-D4's structures, which a learned potential proposed, and with B3LYP-D4's vibrations. Any CCSD(T) is Psi4 1.11's DLPNO, with MP2's correction to the basis limit and ωB97M-V's solvation. The separate reactants are the cluster alone, and the etchant with its waters, each at 1 mol/L but for water, which is pure. Every method's barrier is along the path whose top is the lowest found by ωB97M-V, though it may start from a minimum beside that path, and every method's highest free energy is on that same path, which needn't be the lowest by the other methods. These calculations missed their check against measurements. ωB97M-V's barriers are 13 kJ/mol (17%) off on average for molecules in water, and order 49 of 53 clearly different pairs rightly, but its differences are about as far off as the measured ones are large. Against films' etch rates it's 27 kJ/mol (30%) off for Si, Ge and their compounds, and 44 (54%) too low for metals' oxides. It orders only 24 of 35 clear pairs of films rightly, and wrongly makes nitride faster than silica in dilute HF, and Ge slower than Si in H₂O₂.", "A metal starts with at most four neighbours here, fewer than it has in many solids, and so may react far more easily than its film. Its levels include its uptake of water, which is taken to be fast, so they aren't like for like with a nonmetal's. It can take up only the case's own few waters, which it shares with any second metal, so it may still have too few.", {"for": ["OH⁻", "H₃O⁺ (hydrolysis)"], "about": "Water's own path also runs in such a bath, so a barrier above water's doesn't mean that this etchant slows the step."}, {"for": ["HF with H₃O⁺", "HCl"], "about": "The etchant's parts start together, and the cost of bringing them together from a dilute bath is left out."}], "members": [{"member": "water", "ωB97M-V": -42.3, "PBE0-D3(BJ)": -24.2, "r²SCAN-D4": -45.1, "LC-ωPBE-D3(BJ)": -33.0, "ωB97M-V in C-PCM": -66.6}, {"member": "OH⁻", "ωB97M-V": -64.2, "PBE0-D3(BJ)": -39.3, "r²SCAN-D4": -61.5, "LC-ωPBE-D3(BJ)": -47.8, "ωB97M-V in C-PCM": -98.2}, {"member": "H₃O⁺ (hydrolysis)", "ωB97M-V": -85.3, "PBE0-D3(BJ)": -64.5, "r²SCAN-D4": -80.9, "LC-ωPBE-D3(BJ)": -74.5, "ωB97M-V in C-PCM": -115.5}, {"member": "HF", "ωB97M-V": -78.3, "PBE0-D3(BJ)": -51.4, "r²SCAN-D4": -74.2, "LC-ωPBE-D3(BJ)": -65.6, "ωB97M-V in C-PCM": -98.0}, {"member": "F⁻", "ωB97M-V": -36.4, "PBE0-D3(BJ)": -9.9, "r²SCAN-D4": -36.4, "LC-ωPBE-D3(BJ)": -17.3, "ωB97M-V in C-PCM": -70.8}, {"member": "HF₂⁻", "ωB97M-V": -57.5, "PBE0-D3(BJ)": -38.9, "r²SCAN-D4": -61.6, "LC-ωPBE-D3(BJ)": -46.3, "ωB97M-V in C-PCM": -89.6}, {"member": "HF with H₃O⁺", "ωB97M-V": -149.5, "PBE0-D3(BJ)": -122.2, "r²SCAN-D4": -137.1, "LC-ωPBE-D3(BJ)": -136.2, "ωB97M-V in C-PCM": -178.1}, {"member": "H₃PO₄", "ωB97M-V": -112.2, "r²SCAN-D4": -110.9, "LC-ωPBE-D3(BJ)": -102.1, "ωB97M-V in C-PCM": -127.4}, {"member": "HCl", "ωB97M-V": -91.7, "PBE0-D3(BJ)": -68.4, "r²SCAN-D4": -83.5, "LC-ωPBE-D3(BJ)": -82.2, "ωB97M-V in C-PCM": -126.8}, {"member": "H₂O₂, keeping its O–O bond", "ωB97M-V": -46.1, "PBE0-D3(BJ)": -33.7, "r²SCAN-D4": -55.6, "LC-ωPBE-D3(BJ)": -36.9, "ωB97M-V in C-PCM": -73.4}]}, {"quantity": "the free energy of the whole reaction with the neutral reagent, between separate molecules with no explicit water at 25 °C, in kJ/mol", "methods_and_checks": ["Each cluster is a free molecule, whose name gives the bond that breaks after a dash, or as atoms 1 and 2 of its SMILES, and one step's rate isn't a film's etch rate. The functionals' values are def2-TZVPD single points by PySCF 2.15.1, in SMD water unless another continuum is named, on B3LYP-D4's structures, which a learned potential proposed, and with B3LYP-D4's vibrations. Any CCSD(T) is Psi4 1.11's DLPNO, with MP2's correction to the basis limit and ωB97M-V's solvation. The separate reactants are the cluster alone, and the etchant with its waters, each at 1 mol/L but for water, which is pure.", "Against eight measured equilibria, ωB97M-V's net reactions are 28 kJ/mol (109%) too favourable for the four in which HF replaces a borate's OH, and 6 (47%) off on average for the rest.", {"for": ["HF"], "about": "Against the NBS tables (Wagman et al., J. Phys. Chem. Ref. Data 11, Suppl. 2, 1982), ωB97M-V in SMD hydrates a lone HF 14 kJ/mol (43%) too weakly, and a water 4 kJ/mol (16%) too strongly, which by itself makes the side with HF too high."}], "members": [{"member": "water", "note": "The form of [OH][Sc]([OH])(<-[OH2])[O][Sc]([OH])(<-[OH2])[F] that is used has OH(Sc) and OH(Sc)(Sc) in place of the named form's O(Sc)(Sc) and OH₂(Sc), since none was found that is clearly lower by ωB97M-V.", "ωB97M-V": 36.4, "PBE0-D3(BJ)": 42.9, "r²SCAN-D4": 40.1, "LC-ωPBE-D3(BJ)": 40.8, "CCSD(T)": 39.9, "ωB97M-V in C-PCM": 42.6}, {"member": "HF", "note": "The form of [OH][Sc]([OH])(<-[OH2])[O][Sc]([OH])(<-[OH2])[F] that is used has OH(Sc) and OH(Sc)(Sc) in place of the named form's O(Sc)(Sc) and OH₂(Sc), since none was found that is clearly lower by ωB97M-V.", "ωB97M-V": -32.3, "PBE0-D3(BJ)": -25.4, "r²SCAN-D4": -30.0, "LC-ωPBE-D3(BJ)": -31.4, "CCSD(T)": -27.7, "ωB97M-V in C-PCM": -21.5}, {"member": "H₃PO₄", "note": "The form of [OH][Sc]([OH])(<-[OH2])[O][Sc]([OH])(<-[OH2])[F] that is used has OH(Sc) and OH(Sc)(Sc) in place of the named form's O(Sc)(Sc) and OH₂(Sc), since none was found that is clearly lower by ωB97M-V.", "ωB97M-V": -14.3, "PBE0-D3(BJ)": -11.9, "r²SCAN-D4": -11.5, "LC-ωPBE-D3(BJ)": -14.9, "CCSD(T)": -14.6, "ωB97M-V in C-PCM": 3.3}, {"member": "HCl", "note": "The form of [OH][Sc]([OH])(<-[OH2])[O][Sc]([OH])(<-[OH2])[F] that is used has OH(Sc) and OH(Sc)(Sc) in place of the named form's O(Sc)(Sc) and OH₂(Sc), since none was found that is clearly lower by ωB97M-V.", "ωB97M-V": -28.0, "PBE0-D3(BJ)": -24.7, "r²SCAN-D4": -25.3, "LC-ωPBE-D3(BJ)": -22.6, "CCSD(T)": -27.5, "ωB97M-V in C-PCM": -18.3}, {"member": "H₂O₂, keeping its O–O bond", "note": "The form of [OH][Sc]([OH])(<-[OH2])[O][Sc]([OH])(<-[OH2])[F] that is used has OH(Sc) and OH(Sc)(Sc) in place of the named form's O(Sc)(Sc) and OH₂(Sc), since none was found that is clearly lower by ωB97M-V.", "ωB97M-V": 21.3, "PBE0-D3(BJ)": 28.8, "r²SCAN-D4": 18.1, "LC-ωPBE-D3(BJ)": 28.9, "CCSD(T)": 21.4, "ωB97M-V in C-PCM": 26.1}], "agreement": {"margin": 4.0, "all methods": {"on_each_member's_sign": {"agree": 4, "disagree": 0, "too_close_to_tell": 1}, "on_each_pair's_order": {"agree": 9, "disagree": 0, "too_close_to_tell": 1}}, "PBE0-D3(BJ) against ωB97M-V": {"on_each_member's_sign": {"agree": 5, "disagree": 0}, "on_each_pair's_order": {"agree": 9, "disagree": 0, "too_close_to_tell": 1}, "mean_difference": 5.32, "mean_absolute_difference_as_percent_of_the_mean_size": 20.1, "mean_absolute_difference_in_changes_between_members_as_percent_of_their_mean_size": 7.4}, "r²SCAN-D4 against ωB97M-V": {"on_each_member's_sign": {"agree": 5, "disagree": 0}, "on_each_pair's_order": {"agree": 10, "disagree": 0}, "mean_difference": 1.66, "mean_absolute_difference_as_percent_of_the_mean_size": 11.1, "mean_absolute_difference_in_changes_between_members_as_percent_of_their_mean_size": 7.7}, "LC-ωPBE-D3(BJ) against ωB97M-V": {"on_each_member's_sign": {"agree": 5, "disagree": 0}, "on_each_pair's_order": {"agree": 10, "disagree": 0}, "mean_difference": 3.54, "mean_absolute_difference_as_percent_of_the_mean_size": 14.3, "mean_absolute_difference_in_changes_between_members_as_percent_of_their_mean_size": 11.2}, "CCSD(T) against ωB97M-V": {"on_each_member's_sign": {"agree": 5, "disagree": 0}, "on_each_pair's_order": {"agree": 9, "disagree": 0, "too_close_to_tell": 1}, "mean_difference": 1.68, "mean_absolute_difference_as_percent_of_the_mean_size": 6.8, "mean_absolute_difference_in_changes_between_members_as_percent_of_their_mean_size": 7.1}, "ωB97M-V in C-PCM against ωB97M-V": {"on_each_member's_sign": {"agree": 4, "disagree": 0, "too_close_to_tell": 1}, "on_each_pair's_order": {"agree": 9, "disagree": 0, "too_close_to_tell": 1}, "mean_difference": 9.82, "mean_absolute_difference_as_percent_of_the_mean_size": 37.1, "mean_absolute_difference_in_changes_between_members_as_percent_of_their_mean_size": 16.2}}}]}